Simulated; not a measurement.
{"formula": "Sb2S3", "space_group": "Pnma", "property": "vacancy", "of": {"defect": "S vacancy", "site": ["S", "4c", 0.0496, 0.25, 0.6224], "charge": 0}, "method": {"name": "r²SCAN+rVV10 supercell, relaxed in a fixed cell", "program": "our DFT code", "known_error": "In 25 pure metals the vacancy's energy was 0.3 eV from the measured one on average and up to 1.1 eV off, and five vacancies other than O's in compounds with a gap were 0.2 to 1.1 eV too low; no alloy or metallic compound was checked, and of magnetic compounds only two oxides, whose O vacancies were 0.3 and 0.9 eV too high."}, "notes": ["It is in a supercell of 60 atoms that repeats every 11.2 Å.", "In the compound the chemical potential of S is at most its element's, and wherever it is lower, the vacancy costs less by as much.", "Only the neutral defect was calculated, though in a crystal with a gap a charged one may cost less.", "An element's sites are numbered in the order in which the structure lists them.", "The values leave out spin–orbit coupling.", "The remaining notes are on the crystal's structure and ground state.", "The gap in r²SCAN+rVV10 is typically 20 to 30% too narrow, by our tests."], "caution": "The crystal's structure or ground state is in some doubt; see the notes after the results.", "structure": {"cell": {"a": 11.472, "b": 3.841, "c": 11.215}, "sites": [["Sb", "4c", 0.029, 0.25, 0.1734], ["Sb", "4c", 0.3525, 0.25, 0.9652], ["S", "4c", 0.0496, 0.25, 0.6224], ["S", "4c", 0.2048, 0.25, 0.3092], ["S", "4c", 0.376, 0.25, 0.5607]], "relaxed_in": "r²SCAN+rVV10", "starting_structure": "a measured one from the Crystallography Open Database"}, "values": {"formation_energy_with_its_atom_put_in_its_element_eV": 1.72, "the_same_with_no_atom_moved_eV": 2.06, "element_as": "orthorhombic S₈ (space group Fddd)", "change_of_net_moment_muB": 0.0}, "ground_state": {"method": "r²SCAN+rVV10", "program": "our DFT code", "energy_above_hull_meV_per_atom": 0, "magnetic_order": "none"}, "notes_on_the_results": {"notes": ["Of the sites that DFT relaxed, the cheapest is S1.", "Relaxing moves the nearest atoms: 3 Sb by 0.03 to 0.28 Å inwards.", "The crystal's gap in r²SCAN+rVV10 is 1.47 eV, and the vacancy leaves 2.0 electrons in it, about 0.4 eV above the valence band.", "A learned potential (PET-OMat) gave DFT its first guesses. It also pushed the atoms around this vacancy to look for other minima, and found two low ones. None of those led DFT to a clearly lower form. Also relaxed: S1 from a pushed guess, 0.02 eV higher (its largest move is Sb's 0.45 Å and its shortest new contact is Sb–Sb at 3.19 Å); S2 from a pushed guess, 0.12 eV higher (its largest move is Sb's 0.59 Å, its shortest new contact is S–Sb at 2.53 Å and its highest filled level lies about 0.3 eV above the valence band); S2 from its first guess, 0.15 eV higher (its largest move is Sb's 0.46 Å, its shortest new contact is Sb–Sb at 3.49 Å and its highest filled level lies about 0.3 eV above the valence band); S3, 0.15 eV higher.", "The remaining notes are on the crystal's structure and ground state.", "Only estimates put some other structures of this formula higher, so one may still be lower. They rest partly on a stored DFT result in ABINIT's r²SCAN, shifted by a fit to the scale of our DFT code's r²SCAN+rVV10, and partly on a structure that a learned potential relaxed, and DFT didn't."]}, "run_times": {"this_property": ["The learned potential PET-OMat, relaxations of a supercell with a vacancy (59 atoms, 3 defect positions): 58 s on 16 vCPUs (Intel Xeon).", "Our DFT code, r²SCAN+rVV10 relaxation in a fixed cell, 8 runs (4 k-points): from 25 s (59 atoms, 6 steps) to 44 s (59 atoms, 11 steps) on 16 vCPUs (AMD EPYC), summing to 4.7 min.", "Our DFT code, r²SCAN+rVV10 single point, 23 runs: from 7 s (20 atoms, 81 k-points) to 71 s (59 atoms, 3×3×3 k-mesh) on 16 vCPUs, summing to 13 min.", "Together these used 4.9 vCPU-hours.", "Its runs, timed or not, include those on the perfect crystal, but not any shared ones behind its element's energy."]}}